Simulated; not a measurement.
{"formula": "WCoIr2", "space_group": "Cmcm", "property": "relaxed structure and formation energy", "method": {"name": "r²SCAN", "program": "dft", "known_error": "On magnetic metals in our tests, it missed measured formation enthalpies by 0.08 eV per atom and volumes by 2% on average. Its competing phases and elements may have used any of our builds. Put on one zero, their energies agreed within 0.13 meV per atom in nine of ten, but about one magnetic run in fifty ended in another state."}, "notes": ["A learned potential took the relaxation's first steps, and DFT finished it. No distortion of lower symmetry was looked for, except any that an order of spins or orbitals brings, so the crystal may be unstable against one.", "The values with spin–orbit coupling rest on a further run, with no atom moved and the spins started along c. All the others leave it out.", "The hull is built from a list of measured and predicted phases of these elements, in the same method. Most of those were relaxed by a learned potential and then loosely by DFT, which in a few left the potential's cell as it was.", "In our tests the cohesive energies of 22 transition metals missed by 0.4 eV per atom on average, and a compound carries its elements' errors in proportion.", "The states at the Fermi level are averaged over about 0.1 eV.", "The formation energy is relative to bcc W, ferromagnetic fcc Co (lower in r²SCAN than its usual form) and fcc Ir.", "Our list of phases has no other structure of this formula, so none was compared.", "r²SCAN puts the magnetic metals Cr, Fe and Co too low in energy beside many of their compounds, so one that has been made can seem unstable, most of all where that element is among its competing phases. In our tests, the formation energies of CoSb, Co₂P, Zr₂Co, HfCo₂, FeGe, FeSi and Cr₃Si lay about 0.1 to 0.2 eV per atom above measured ones, but those of Pt's alloys with Cr or Fe (CrPt₃, FePt, FePt₃ and Fe₃Pt) lay about as far below.", "r²SCAN can give a metal moments that are too large, or that the real one lacks, and can choose the wrong order."], "structure": {"cell": {"a": 5.425, "b": 9.358, "c": 4.313}, "sites": [["W", "4c", 0, 0.1704, 0.25], ["Co", "4c", 0, 0.6652, 0.25], ["Ir", "8g", 0.2458, 0.4107, 0.25]], "relaxed_in": "r²SCAN", "before_relaxation": {"source": "a calculated one from the Open Quantum Materials Database", "space_group": "Cmcm", "cell": {"a": 5.449, "b": 9.401, "c": 4.311}, "sites": [["W", "4c", 0, 0.1696, 0.25], ["Co", "4c", 0, 0.6661, 0.25], ["Ir", "8g", 0.2442, 0.4132, 0.25]]}}, "values": {"formation_energy_eV_per_atom": -0.25, "energy_above_hull_meV_per_atom": 25, "cohesive_energy_eV_per_atom": 6.99, "band_gap_eV": 0.0, "states_at_fermi_level_per_eV_per_atom": 0.49, "unenhanced_sommerfeld_coefficient_mJ_per_K2_per_mol_of_atoms": 1.16, "density_g_per_cm3": 19.03, "volume_Å3_per_atom": 13.68, "magnetic_order": "antiferromagnetic", "kind_of_order_is_decided_in_this_method": true, "net_moment_μB_per_formula_unit": 0.0, "formation_energy_with_spin_orbit_eV_per_atom": -0.248, "band_gap_with_spin_orbit_eV": 0.0, "states_at_fermi_level_with_spin_orbit_per_eV_per_atom": 0.51, "dimensions_of_bonding": 3, "is_polar": false, "nearest_neighbours_Å": {"W–Ir": 2.61, "Co–Ir": 2.63}, "neighbours": {"W": "8 Ir (2 at 2.61, 4 at 2.67 and 2 at 2.79 Å) and 4 Co (2 at 2.65 and 2 at 2.71 Å) [anticuboctahedron]", "Co": "8 Ir (4 at 2.63, 2 at 2.68 and 2 at 2.73 Å) and 4 W (2 at 2.65 and 2 at 2.71 Å) [anticuboctahedron]", "Ir": "4 W (1 at 2.61, 2 at 2.67 and 1 at 2.79 Å), 4 Co (2 at 2.63, 1 at 2.68 and 1 at 2.73 Å) and 4 Ir (1 at 2.67, 2 at 2.73 and 1 at 2.76 Å) [anticuboctahedron]"}, "shortest_distances_of_other_pairs_Å": {"Co–Co": 3.77, "W–W": 3.77}, "lowest_mixture_of_other_formulas": [{"formula": "WIr2", "space_group": "Pnma", "share_of_atoms": 0.75, "formation_energy_eV_per_atom": -0.367, "structure_is_from": "Alexandria"}, {"formula": "Co", "share_of_atoms": 0.25}], "energy_above_that_mixture_meV_per_atom": 25}, "run_times": {"relaxation_and_ground_state": ["The learned potential PET-OMat, first guess at the structure, which DFT may not use (8 atoms): 16 s on 4 vCPUs (AMD EPYC).", "r²SCAN single point, 6 runs (8 atoms): from 8 s (300 k-points, light settings) to 19 s (300 k-points, spin-polarised, light settings) on 4 vCPUs, summing to 79 s.", "r²SCAN single point, 9 runs (spin-polarised): from 7 s (16 atoms, 150 k-points, light settings) to 21 s (16 atoms, 392 k-points) on 16 vCPUs, summing to 1.9 min.", "r²SCAN relaxation, 2 runs (spin-polarised, 5 steps): 12 s (8 atoms, 360 k-points) and 23 s (16 atoms, 180 k-points) on 16 vCPUs (AMD EPYC).", "r²SCAN single point with band energies (16 atoms, 392 k-points, bands at 195 k-points, spin-polarised): 48 s on 16 vCPUs (AMD EPYC).", "r²SCAN single point with density of states (16 atoms, 108 k-points, 864-point k-mesh for the density of states, spin-polarised): 25 s on 16 vCPUs (AMD EPYC).", "r²SCAN+SOC single point with density of states (16 atoms, 108 k-points, 864-point k-mesh for the density of states): 2.2 min on 16 vCPUs (Intel Xeon).", "Together these used 1.7 vCPU-hours."]}}